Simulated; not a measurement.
{"formula": "C8H12N2O3", "space_group": "P2_1", "property": "relaxed structure and formation energy", "method": {"name": "r²SCAN+rVV10", "program": "dft", "known_error": "On molecular and organic crystals with hydrogen in our tests, none with a Hubbard U, it put 14 formation energies 0.1 eV per atom below their measured enthalpies, and made volumes 5% too small, on average. Its competing phases and elements may have used any of our builds. Put on one zero, their energies agreed within 0.13 meV per atom in nine of ten, but about one magnetic run in fifty ended in another state."}, "notes": ["The hull is built from a list of measured and predicted phases of these elements, in the same method. Most of those were relaxed by a learned potential and then loosely by DFT, which in a few left the potential's cell as it was.", "The formation energy leaves out zero-point energy, which matters with so much hydrogen, and in our tests those of compounds rich in N–H bonds lay 0.06 to 0.19 eV per atom below their measured enthalpies.", "The cohesive energy is relative to free atoms, and not to free molecules.", "An organic compound can lie far above the hull and still keep, since its bonds change only over high barriers.", "The groups are judged by their atoms' distances, and leave out bonds to metals.", "A label such as C1 counts that element's sites, in the structure's order.", "The formation energy is relative to graphite, H₂ molecules, O₂ molecules and N₂ molecules.", "Our list of phases has no other structure of this formula, so none was compared.", "In a crystal of molecules, the gap in r²SCAN+rVV10 was typically 35 to 45% narrower than by G₀W₀ in our tests."], "structure": {"cell": {"a": 6.326, "b": 8.57, "c": 7.054, "beta": 99.99}, "sites": [["C", "2a", 0.0015, 0, 0.3456], ["C", "2a", 0.1176, 0.518, 0.1591], ["C", "2a", 0.2762, 0.4374, 0.3159], ["C", "2a", 0.2974, 0.5583, 0.4806], ["C", "2a", 0.2953, 0.746, 0.0212], ["C", "2a", 0.3687, 0.6845, 0.355], ["C", "2a", 0.4556, 0.1073, 0.7354], ["C", "2a", 0.4798, 0.1732, 0.9399], ["H", "2a", 0.0474, 0.0111, 0.8161], ["H", "2a", 0.0287, 0.7014, 0.5035], ["H", "2a", 0.0651, 0.7636, 0.2115], ["H", "2a", 0.1265, 0.4764, 0.015], ["H", "2a", 0.2379, 0.3168, 0.3447], ["H", "2a", 0.1984, 0.7161, 0.883], ["H", "2a", 0.3016, 0.8722, 0.038], ["H", "2a", 0.2959, 0.1205, 0.6507], ["H", "2a", 0.3584, 0.2618, 0.9477], ["H", "2a", 0.3974, 0.8017, 0.4128], ["H", "2a", 0.4278, 0.5271, 0.5973], ["H", "2a", 0.4604, 0.0817, 0.0427], ["O", "2a", 0.0892, 0.3667, 0.6939], ["O", "2a", 0.1708, 0.045, 0.2941], ["O", "2a", 0.4852, 0.4425, 0.2636], ["N", "2a", 0.1038, 0.6001, 0.5492], ["N", "2a", 0.1902, 0.6868, 0.1804]], "relaxed_in": "r²SCAN+rVV10", "before_relaxation": {"source": "a measured one from the Crystallography Open Database", "space_group": "P2_1", "cell": {"a": 6.519, "b": 8.69, "c": 7.075, "beta": 98.45}, "sites": [["C", "2a", 0.0069, 0, 0.3446], ["C", "2a", 0.1242, 0.5243, 0.1626], ["C", "2a", 0.2722, 0.4418, 0.3153], ["C", "2a", 0.2887, 0.5579, 0.4821], ["C", "2a", 0.3056, 0.7493, 0.0285], ["C", "2a", 0.3635, 0.6847, 0.3606], ["C", "2a", 0.4627, 0.1101, 0.7286], ["C", "2a", 0.4754, 0.1805, 0.9277], ["H", "2a", 0.0214, 0.0132, 0.8148], ["H", "2a", 0.039, 0.6938, 0.513], ["H", "2a", 0.084, 0.7588, 0.206], ["H", "2a", 0.1371, 0.4851, 0.0335], ["H", "2a", 0.2259, 0.3365, 0.3475], ["H", "2a", 0.2349, 0.714, 0.9025], ["H", "2a", 0.3109, 0.8631, 0.0291], ["H", "2a", 0.3239, 0.1266, 0.6501], ["H", "2a", 0.3689, 0.2615, 0.9293], ["H", "2a", 0.3981, 0.785, 0.4269], ["H", "2a", 0.399, 0.5273, 0.589], ["H", "2a", 0.4542, 0.1007, 0.0229], ["O", "2a", 0.0784, 0.3683, 0.6924], ["O", "2a", 0.1728, 0.0446, 0.2939], ["O", "2a", 0.477, 0.4476, 0.2627], ["N", "2a", 0.0985, 0.5988, 0.5518], ["N", "2a", 0.1965, 0.6905, 0.1866]]}}, "values": {"formation_energy_eV_per_atom": -0.326, "energy_above_hull_meV_per_atom": 180, "cohesive_energy_eV_per_atom": 4.64, "band_gap_eV": 5.66, "gap_is_direct": true, "least_direct_gap_eV": 5.66, "density_g_per_cm3": 1.62, "volume_Å3_per_atom": 7.53, "magnetic_order": "none", "covalent_groups_of_non_metals_per_formula_unit": {"C8H12N2O3": 1}, "dimensions_of_bonding": 0, "is_polar": true, "nearest_neighbours_Å": {"H–N": 1.01, "C–H": 1.09, "C–O": 1.25}, "neighbours": {"C1": "2 O at 1.25 and 1.29 Å and 1 N at 1.38 Å", "C2 and C5": "2 H at 1.09 Å (110° apart), 1 N at 1.49 to 1.52 Å and 1 C at 1.52 to 1.53 Å (N–C–C 102 to 104°)", "C3 and C7": "1 H at 1.09 Å, 1 O at 1.43 to 1.46 Å and 2 C at 1.52 to 1.55 Å", "C4 and C6": "1 H at 1.09 Å, 1 N at 1.44 to 1.52 Å and 2 C at 1.52 to 1.55 Å", "C8": "2 H at 1.09 Å (108° apart) and 2 C at 1.53 Å (C–C–C 105°)", "H1, H4, H5, H6, H7, H8, H9, H10, H11 and H12": "1 C at 1.09 Å", "H2": "1 N at 1.01 Å, facing 1 O at 2.04 Å (N–H···O 155°)", "H3": "1 N at 1.08 Å, facing 1 O at 1.55 Å (N–H···O 166°)", "O1 and O2": "1 C at 1.25 to 1.29 Å", "O3": "2 C at 1.43 and 1.46 Å (106° apart)", "N1": "1 H at 1.01 Å and 2 C at 1.38 and 1.44 Å (C–N–C 123°)", "N2": "1 H at 1.08 Å and 3 C (1 at 1.49 and 2 at 1.52 Å)"}, "lowest_mixture_of_other_formulas": [{"formula": "NH3·H2O", "space_group": "Pbca", "share_of_atoms": 0.56, "formation_energy_eV_per_atom": -0.675}, {"formula": "C", "share_of_atoms": 0.32}, {"formula": "H2O", "space_group": "R-3", "share_of_atoms": 0.12, "formation_energy_eV_per_atom": -1.067, "structure_is_from": "the Materials Project"}], "energy_above_that_mixture_meV_per_atom": 180}, "measured": ["Measured at 173 K: a = 6.519 Å, b = 8.690 Å, c = 7.075 Å and β = 98.45° (Cakmak et al., Nature chemistry, 2011; COD 1507954). The relaxed volume is 5.0% smaller. In the measured cell, the relaxed fractional coordinates put every atom but H within 0.10 Å of its measured place, and every H within 0.26 Å. A measured place of H is often rough, above all where it was found with X-rays, which hardly see H and put it too near the atom that it is bonded to."], "notes_on_the_results": {"notes": ["DFT reaches this structure both by itself and after a learned potential has taken the relaxation's first steps. No distortion of lower symmetry was looked for, except any that an order of spins or orbitals brings, so the crystal may be unstable against one.", "Its volume ends 5% smaller than in the measured structure from which it began. The calculation leaves out thermal and zero-point expansion.", "The strongest bonds, judged by their lengths, form separate C₈H₁₂O₃N₂ groups, and the shortest contact between those is H–O at 1.55 Å. Between atoms other than H it is O–N at 2.61 Å.", "No moments survive from a start with parallel spins.", "The band gap is direct, at Γ."]}, "run_times": {"relaxation_and_ground_state": ["The learned potential PET-MAD, first guess at the structure, which DFT may not use (50 atoms): 32 s on 4 vCPUs (Intel Xeon).", "r²SCAN+rVV10 single point, 2 runs (50 atoms, 24 k-points, spin-polarised): 11 to 16 s each on 16 vCPUs (Intel Xeon).", "r²SCAN+rVV10 relaxation, 5 runs (50 atoms): from 11 s (36 k-points, 2 steps) to 40 s (24 k-points, 14 steps) on 16 vCPUs (Intel Xeon), summing to 1.7 min.", "r²SCAN+rVV10 single point with band energies, 2 runs (50 atoms, 36 k-points): 10 s (bands at 5 k-points) and 30 s (bands at 68 k-points) on 16 vCPUs (Intel Xeon).", "Together these used 47 vCPU-minutes."]}}